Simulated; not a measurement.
{"step": "SiH3CH3* → SiH2CH3* + H*", "covered_by": "Mo*, 24 in the cell, or 17.7 a nm²", "face": "Mo₃Si(110)", "about": "Part of a network of reactions for the thermal atomic layer deposition of Mo3Si on itself. The slab was cut from the crystal at rev-vdW-DF2's lattice (a = 4.891 Å), and is 6.7 Å thick, with its lowest 44% of atoms held and Si outermost. In rev-vdW-DF2 it had the lowest surface energy of 15 endings of 5 low-index faces that aren't polar, each in its smallest cell, at chemical potentials midway between those of the film's equilibria with its two neighbouring solids. In rev-vdW-DF2's tests of this slab with Cl, CO and an adatom, a finer k-mesh than the energies' moved an energy of adsorption by up to 0.008 eV (0.5%), a wider cell (where the site was the same) by 0.005 eV (0.3%), and more held layers by 0.05 eV (3.1%), where the percentages are of those energies' mean size.", "method": "Plane-wave PAW DFT in our DFT code. rev-vdW-DF2 made the structures and vibrations, from starts that learned potentials proposed, and r²SCAN+rVV10, optB88-vdW and RPBE are single points on those structures. optB88-vdW is close kin to rev-vdW-DF2, so their agreement shows little. RPBE has no dispersion, so it binds large fragments too weakly, to the slab and to each other. A star marks what is adsorbed. Energies are electronic, with no zero-point energy unless they say so. PET-MAD ran with D3 dispersion. The slab is Mo48Si24, with its lowest 32 atoms held, in a cell of 1.35 nm² by 27.5 Å, with a dipole correction. Its k-mesh is 2×2 shifted for structures and 3×3 shifted for energies, which are extrapolated from a Gaussian smearing of 0.2 eV. Each energy had a search for lower electronic states. rev-vdW-DF2's also tested for a magnet, and the other methods have spin only where it found one. In a bond or a structure the slab's atoms are marked (s) and the layer's (l), and z is from the slab's highest atom under the layer alone. Atoms count as bonded within 1.22 times the sum of their covalent radii plus 0.1 Å, and hollows of different stacking aren't told apart. Wavenumbers are with the slab held still, so by the reduced mass the stretch of a bond to one of its atoms is too low, by up to about half where that atom is much the lighter. The layer is held still too, so the stretch of a heavy atom's bond to one of its light atoms can be several times too low. The layer serves as the surface. Its atoms stay near their places in the lowest arrangement found in which all touch the slab, and none of the slab's moves by over about 1.8 Å. Each energy is taken against that layer alone. Whatever the equation names is added to the whole layer. Whether such a layer would form, or last at a process's temperature, isn't tested here. Each reactant and product is at its lowest found, in a cell of its own with the whole layer.", "the_layer_alone_in_rev-vdW-DF2": {"copies_by_their_bonds": {"Mo to 3 Mo and 3 Si": 8, "Mo to 2 Mo and 2 Si": 8, "Mo to 1 Si": 8}, "contacts_of_bonding_length_between_copies": {"Mo–Mo": 80}}, "search": "The learned potential PET-MAD began 18 scans and 40 guesses with the bonds half made, and refined the lowest. DFT tried 3 of its lowest paths, and a lower one may exist. Moves between sites are taken to be faster than the step.", "known_errors": ["Against 15 barriers of small molecules on Ru, Rh, Ir and NiAl, derived from measurements (three are those of functionals that match molecular beams, one of them RPBE), the mean absolute error was 0.41 eV (46% of the mean size) in rev-vdW-DF2, 0.50 (55%) in r²SCAN+rVV10, 0.35 (39%) in optB88-vdW and 0.16 (18%) in RPBE. On average rev-vdW-DF2 put the 7 from the gas 0.56 eV (77%) too low, the 5 splittings on the surface 0.29 eV (31%) too low and the 3 recombinations 0.28 eV (22%) too high. In rev-vdW-DF2, 29 differences between them of over 0.2 eV (0.87 on average) were 58% off, and 86% had the right sign. So rev-vdW-DF2 missed our pass mark (0.2 eV and 25%, with differences under 50% off and 85% right in sign). RPBE met it. Trends between faces are barely tested. No measured case had a halogen, a precursor or a large ligand, or was on Mo or a silicide.", "That check is of clean faces. Among spectators only two values were checked, water's binding among O on Ru and CO's barrier to burning among O on Rh (with 0.44 of a layer, against the measured 0.5), and the mean absolute error was 0.18 eV (20% of the mean size) in rev-vdW-DF2, 0.33 (37%) in r²SCAN+rVV10, 0.18 (21%) in optB88-vdW and 0.27 (30%) in RPBE. These are too few for a pass.", "A lower arrangement may exist. A fragment that is no step's reactant has seldom had such a start.", "Of 161 random states and tops on covered faces, a search twice as long from another seed found one lower by over 0.1 eV for 29 (18%), by 1.12 eV at most, and only a higher one for 25. It found one for 1 of the 2 that had none.", "In 14 random cases with no spin in the narrower cells, VASP's r²SCAN+rVV10 gave the saddles' heights over their two ends within 0.008 eV of this program's on average (1.0% of their mean size), and 0.04 eV at worst."], "outcome": "On the lowest proposed path DFT found no saddle, and its start relaxed straight to the products. The top is no stationary point: DFT relaxed it with its reacting coordinates held where PET-MAD's path was highest, and with springs on any other bond within the adsorbate that was about to part.", "top_above_the_free_molecule_eV": {"covered": {"rev-vdW-DF2": -1.25, "r²SCAN+rVV10": -1.5, "optB88-vdW": -1.19, "RPBE": -0.49, "range": "1.01 eV, 91% of their mean size (0.31 eV without RPBE)", "signs": "agree"}, "clean": {"rev-vdW-DF2": -1.12, "r²SCAN+rVV10": -1.28, "optB88-vdW": -0.92, "RPBE": -0.44}}, "top_above_the_products_eV": {"covered": {"rev-vdW-DF2": 1.68, "r²SCAN+rVV10": 1.81, "optB88-vdW": 1.72, "RPBE": 1.85, "range": "0.17 eV, 10% of their mean size (0.13 eV without RPBE)"}, "clean": {"rev-vdW-DF2": 0.29, "r²SCAN+rVV10": 0.31, "optB88-vdW": 0.24, "RPBE": 0.22}}, "rates": {"about": "By transition-state theory, at kT/h over the highest in free energy of the top and the two sides, with no tunnelling, diffusion or count of equivalent paths. Where two fragments meet, a constant is per site, and is to be multiplied by both coverages. The adsorbate's atoms vibrate harmonically on a rigid slab, with imaginary modes and those under 50 cm⁻¹ raised to that, which understates the entropy of what is loosely bound. They leave out the layer's own vibrations and the entropy of its arrangements. The reactants apart have no energy here, so no rise to them is counted.", "°C": [200, 300, 400], "backward": {"rev-vdW-DF2_zero_point_change_to_the_top_eV": -0.05, "rev-vdW-DF2_prefactor_over_the_top_at_300_°C_per_s": "3.5e+12", "log10_rate_constant_per_s": {"rev-vdW-DF2": [-4.8, -1.8, 0.4], "r²SCAN+rVV10": [-6.2, -2.9, -0.6], "optB88-vdW": [-5.3, -2.2, 0.1], "RPBE": [-6.6, -3.2, -0.9], "range": [1.8, 1.4, 1.3], "range_without_RPBE": [1.4, 1.1, 1.0]}}}, "in_rev-vdW-DF2": {"apart": {"SiH2CH3*": "Si to 2 Mo; H to 1 Mo", "H*": "H to 2 Mo"}, "along_the_path": {"top": {"eV_against_the_top_on_the_structures_mesh": 0.0, "parting_Si5–H7_Å": 1.71, "bonded": "C to 1 Mo; Si to 1 Mo; H to 1 Mo (×2)"}, "after": {"eV_against_the_top_on_the_structures_mesh": -3.4, "parting_Si5–H7_Å": 3.97, "bonded": "Si to 6 Mo; H to 2 Mo (×2); H to 3 Mo"}}, "at_the_top": {"bonds_to_the_slab_Å": {"C1–Mo(l)": [2.63], "Si5–Mo(l)": [2.47], "H7–Mo(l)": [1.92], "H8–Mo(l)": [2.1]}, "own_bonds_Å": {"C1–H2": 1.12, "C1–H3": 1.12, "C1–H4": 1.1, "C1–Si5": 1.89, "Si5–H6": 1.5, "Si5–H7": 1.71, "Si5–H8": 1.57}, "bader_charge_e": -0.31, "bader_charges_e": {"C1": -0.81, "H2": -0.01, "H3": 0.03, "H4": 0.06, "Si5": 2.23, "H6": -0.65, "H7": -0.56, "H8": -0.61}, "work_function_eV": {"the_layer_alone": 4.19, "with_it": 3.83}, "wavenumbers_cm-1": "123i 48 101 161 183 229 328 413 564 637 663 723 847 901 1006 1193 1231 1395 1408 1707 2135 2714 2802 2984", "structure_Å": "C1 0.00 0.00 5.13; H2 -0.55 0.90 4.74; H3 -0.39 -0.93 4.65; H4 -0.30 -0.08 6.19; Si5 1.86 0.16 4.87; H6 2.54 -0.11 6.18; H7 2.92 -0.82 3.96; H8 2.39 1.57 4.40; Mo(l) -0.46 0.20 2.55; Mo(l) 2.79 0.53 2.62"}}, "notes": ["SiH3CH3* has no energy on this layer, as no state was found in which both stay whole.", "Past the top further bonds part, to give SiCH3* + 3 H*, so the path doesn't end at the equation's products."], "doubts": ["Some of these results are doubtful; see the notes after them."], "notes_on_the_results": {"doubts": ["In rev-vdW-DF2 1 of 3 starts of SiH2CH3* didn't stay as they were. The lowest of those became SiHCH3* + H*, 0.07 eV below the given state, which may be short-lived."]}, "run_times": ["a search for a fragment's layers with the learned potential PET-MAD (100 atoms): 3,486 s on 16 vCPUs (AMD EPYC).", "anneals by molecular dynamics, and relaxations with a learned potential, and not DFT (96 atoms): 92 s on one shared H100.", "relaxations with a learned potential, and not DFT (96 atoms): 1 s on one shared H100.", "rev-vdW-DF2 relaxation of a slab in our DFT code, 4 runs (96 atoms): 214 to 279 s each on 16 vCPUs (AMD EPYC).", "rev-vdW-DF2 single point on a slab in our DFT code, with a search for lower electronic states, 4 runs (96 to 104 atoms): 47 to 1,326 s each on 16 vCPUs (AMD EPYC, Intel Xeon).", "a search for a fragment's poses with the learned potential PET-MAD (104 atoms): 681 s on 16 vCPUs (AMD EPYC).", "a search for a step's saddles with the learned potential PET-MAD (104 atoms): 2,799 s on 16 vCPUs (AMD EPYC).", "rev-vdW-DF2 search for a saddle and its ends in our DFT code, with the learned potential PET-MAD choosing the steps (104 atoms): 4,394 s on 16 vCPUs (Intel Xeon).", "r²SCAN+rVV10 single point on a slab in our DFT code, with a search for lower electronic states, 2 runs (96 to 104 atoms): 372 to 383 s each on 16 vCPUs (Intel Xeon).", "optB88-vdW single point on a slab in our DFT code, with a search for lower electronic states, 2 runs (96 to 104 atoms): 114 to 130 s each on 16 vCPUs (Intel Xeon).", "RPBE single point on a slab in our DFT code, with a search for lower electronic states, 2 runs (96 to 104 atoms): 61 to 111 s each on 16 vCPUs (AMD EPYC, Intel Xeon).", "rev-vdW-DF2 force constants of an adsorbate by finite differences in our DFT code, 2 runs (104 atoms): 656 to 869 s each on 16 vCPUs (Intel Xeon)."]}